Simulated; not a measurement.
{"formula": "Ag2MgTiS4", "space_group": "I-4", "property": "band gap under pressure", "method": {"name": "r²SCAN, from cells of slightly less and more volume with the shape and atoms relaxed, at 0 K", "program": "dft", "known_error": "In our tests of r²SCAN on nine mostly stiff crystals without moments, the gap's dE/d ln V was on average 1.0 eV from the measured one and its dE/dP 7 meV per GPa, though a soft crystal's error per GPa can be many times that."}, "notes": ["The remaining notes are on the crystal's structure and ground state.", "r²SCAN puts Cu's and Ag's filled d levels too high, so such a compound's gap is typically 0.6 to 1.1 eV too narrow, and can close."], "caution": "Some of these results are doubtful; see the notes after them.", "structure": {"cell": {"a": 5.747, "c": 10.998}, "sites": [["Ag", "2a", 0, 0, 0], ["Ag", "2c", 0, 0.5, 0.25], ["Mg", "2b", 0, 0, 0.5], ["Ti", "2d", 0, 0.5, 0.75], ["S", "8g", 0.2212, 0.2632, 0.6307]], "relaxed_in": "r²SCAN", "starting_structure": "a calculated one from the Alexandria database"}, "values": {"gap_slope_with_pressure_meV_per_GPa": -2.5, "gap_slope_with_log_volume_eV": 0.15, "least_direct_gap_slope_with_log_volume_eV": -0.38, "hydrostatic_bulk_modulus_GPa": 60.2}, "ground_state": {"method": "r²SCAN", "program": "dft", "energy_above_hull_meV_per_atom": 27, "band_gap_eV": 1.59, "magnetic_order": "none"}, "notes_on_the_results": {"notes": ["With 2% less and more volume (steps of 0.02 in ln V), and the shape and atoms relaxed, the pressure changes by +1.26 and −1.15 GPa, which is a bulk modulus of 60.2 GPa. Each 1% of volume changes a by 0.31% and c by 0.38%.", "The r²SCAN gap changes by −3 meV when squeezed and by +4 meV when stretched, so dE/d ln V is 0.15 eV and dE/dP is −2.5 meV per GPa.", "The least direct gap changes by +8 meV when squeezed and by −7 meV when stretched, so its dE/d ln V is −0.38 eV and its dE/dP is 6.3 meV per GPa.", "A slope of under 1 eV in the volume is within the method's error, so even its sign is unsure."]}, "run_times": {"this_property": ["r²SCAN relaxation in a fixed cell, 5 runs (8 atoms, 200 k-points): from 6 s (1 step) to 11 s (3 steps) on 16 vCPUs (AMD EPYC), summing to 44 s.", "r²SCAN single point with band energies, 3 runs (8 atoms, 4×4×4 k-mesh, bands at 46 k-points): 12 to 14 s each on 4 vCPUs (AMD EPYC), summing to 39 s.", "Together these used 14 vCPU-minutes."]}}